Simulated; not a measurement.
{"formula": "CuAu8Ge2", "space_group": "C2/m", "property": "relaxed structure and formation energy", "method": {"name": "r²SCAN", "program": "dft", "known_error": "On alloys and other crystals with few anions or none in our tests, it missed measured formation enthalpies by 0.05 eV per atom and volumes by 1.5% on average. Its competing phases and elements may have used any of our builds. Put on one zero, their energies agreed within 0.13 meV per atom in nine of ten, but about one magnetic run in fifty ended in another state."}, "notes": ["The values with spin–orbit coupling rest on a further run, with no atom moved. All the others leave it out.", "The hull is built from a list of measured and predicted phases of these elements, in the same method. Most of those were relaxed by a learned potential and then loosely by DFT, which in a few left the potential's cell as it was.", "In our tests the cohesive energies of 22 transition metals missed by 0.4 eV per atom on average, and a compound carries its elements' errors in proportion.", "The states at the Fermi level are averaged over about 0.1 eV.", "A label such as Au1 counts that element's sites, in the structure's order.", "The formation energy is relative to fcc Cu, fcc Au and diamond Ge.", "Our list of phases has no other structure of this formula, so none was compared."], "values": {"formation_energy_eV_per_atom": 0.086, "energy_above_hull_meV_per_atom": 98, "cohesive_energy_eV_per_atom": 3.46, "band_gap_eV": 0.0, "states_at_fermi_level_per_eV_per_atom": 0.31, "unenhanced_sommerfeld_coefficient_mJ_per_K2_per_mol_of_atoms": 0.72, "density_g_per_cm3": 15.38, "volume_Å3_per_atom": 17.52, "magnetic_order": "none", "formation_energy_with_spin_orbit_eV_per_atom": 0.084, "band_gap_with_spin_orbit_eV": 0.0, "states_at_fermi_level_with_spin_orbit_per_eV_per_atom": 0.31, "dimensions_of_bonding": 3, "is_polar": false, "nearest_neighbours_Å": {"Cu–Au": 2.63, "Au–Ge": 2.71}, "neighbours": {"Cu": "8 Au (2 at 2.63, 4 at 2.77 and 2 at 2.98 Å) and 4 Ge at 2.93 Å [cuboctahedron]", "Au1": "2 Ge at 2.83 Å, 8 Au at 2.83 to 3.05 Å and 1 Cu at 2.98 Å", "Au2": "1 Cu at 2.63 Å, 2 Ge at 2.71 Å and 7 Au (2 at 2.82, 4 at 2.88 and 1 at 3.20 Å)", "Au3": "2 Ge at 2.74 and 2.81 Å, 1 Cu at 2.77 Å and 8 Au at 2.81 to 3.10 Å", "Ge": "8 Au at 2.71 to 2.83 Å and 2 Cu at 2.93 Å"}, "shortest_distances_of_other_pairs_Å": {"Ge–Ge": 3.17}, "lowest_mixture_of_other_formulas": [{"formula": "Au", "share_of_atoms": 0.545}, {"formula": "CuAu2", "space_group": "I4/mmm", "share_of_atoms": 0.273, "formation_energy_eV_per_atom": -0.046, "structure_is_from": "Alexandria"}, {"formula": "Ge", "share_of_atoms": 0.182}], "energy_above_that_mixture_meV_per_atom": 98}, "structure": {"cell": {"a": 8.088, "b": 10.738, "c": 4.924, "beta": 115.7}, "sites": [["Cu", "2a", 0, 0, 0], ["Au", "4g", 0, 0.2774, 0], ["Au", "4i", 0.2811, 0, 0.8656], ["Au", "8j", 0.1924, 0.3669, 0.6223], ["Ge", "4h", 0, 0.1476, 0.5]], "relaxed_in": "r²SCAN", "before_relaxation": {"source": "a calculated one from the Alexandria database", "space_group": "C2/m", "cell": {"a": 8.273, "b": 10.743, "c": 5.01, "beta": 116.06}, "sites": [["Cu", "2a", 0, 0, 0], ["Au", "4g", 0, 0.2732, 0], ["Au", "4i", 0.2864, 0, 0.8771], ["Au", "8j", 0.1912, 0.3664, 0.6142], ["Ge", "4h", 0, 0.1439, 0.5]]}}, "notes_on_the_results": {"notes": ["DFT reaches this structure both by itself and after a learned potential has taken the relaxation's first steps. No distortion of lower symmetry was looked for, except any that an order of spins or orbitals brings, so the crystal may be unstable against one.", "No lower state came from starting with parallel or opposed spins."]}, "run_times": {"relaxation_and_ground_state": ["The learned potential PET-MAD, first guess at the structure, which DFT may not use (11 atoms): 16 s on 4 vCPUs (AMD EPYC).", "r²SCAN single point, 5 runs (11 atoms): from 20 s (168 k-points, light settings) to 43 s (175 k-points, light settings) on 4 vCPUs (Intel Xeon), summing to 2.4 min.", "r²SCAN single point, 9 runs: from 10 s (11 atoms, 175 k-points, spin-polarised, light settings) to 39 s (22 atoms, 84 k-points, spin-polarised, light settings) on 16 vCPUs, summing to 3.5 min.", "r²SCAN relaxation, 2 runs (11 atoms): 10 s (80 k-points, 5 steps) and 13 s (200 k-points, 7 steps) on 16 vCPUs.", "r²SCAN single point with band energies (11 atoms, 256 k-points, bands at 329 k-points): 31 s on 16 vCPUs (Intel Xeon).", "r²SCAN single point with density of states (11 atoms, 96 k-points, 768-point k-mesh for the density of states): 8 s on 16 vCPUs (AMD EPYC).", "r²SCAN+SOC single point with density of states (11 atoms, 96 k-points, 768-point k-mesh for the density of states): 33 s on 16 vCPUs (AMD EPYC).", "Together these used 91 vCPU-minutes."]}}